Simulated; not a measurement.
{"material": "Be(0001) on Y-ended YB₂(0001) (aluminium diboride structure)", "family": "metal films on borides", "design": {"metal": "Be(0001)", "substrate": "YB2(0001):Y"}, "interface": "Be(0001) on Y-ended YB₂(0001) (aluminium diboride structure)", "metal_structure": "hcp", "model": "A clean film on a clean face, at 0 K. It is strained to a common cell with at least six of its atoms to a layer, and never to a smaller one or a multiple of that, even where the two lattices match, so it usually meets the face at many different sites. The work of adhesion is the work to part them, or twice the metal's surface energy if that is less. The contact angle follows from it by the Young–Dupré equation.", "method": "r²SCAN+rVV10 with PAW at 450 eV, in the DFT code. The learned potential PET-MAD searched for the face's reconstruction and the film's placing, and DFT relaxed the lowest that it found, with the ceramic's lower half held and the film's outer layers rigid. There is no dipole correction. The metal's surface energy is for the film's own strain, by r²SCAN+rVV10, with its own PAW datasets and a smooth cutoff centred on 300 eV. The crystal was strained in the plane as the film is, and its planes' spacing was relaxed. A slab of eight such planes, with one cell in the plane and so no room to reconstruct, was relaxed, and counted from that crystal. With no strain that method gives 2.01 J/m², against 1.99 at 450 eV in the DFT code. Each material's crystal, the ceramic's surface energy and an insulator's band edges were calculated once beforehand, and aren't among this design's timed runs. The crystals and edges are from the DFT code, and a surface energy whose method isn't given above is from the DFT code.", "check_against_measurements": {"summary": "The work of adhesion was compared with published wetting, mostly read at second hand (Samsonov 1973, Passerone 2006 and 2007, and others). Nearly all is of liquid drops, whose works were divided by 0.78, the median ratio of the liquids' measured tensions to the calculated surface energies. On 18 pairs, changes were 1.21 J/m² off, against 1.36 for predicting none. All 18 were calculated to wet fully, though 13 were measured at over 90°, perhaps on oxidised faces. Each value is then twice the metal's surface energy, whatever the substrate. With one disputed pair, Cu on TiB₂, the method is no better than predicting no change. The height is unchecked. Those pairs are all on TiB₂, ZrB₂ and HfB₂, so the other borides are unchecked, as are films of Sb, Bi and compounds.", "properties": {"work of adhesion": {"bar": "missed, with an error in a change of 1.21 J/m² where at most 0.45 was allowed, and 55% of signs right where 80% were needed", "least_change_taken_as_resolved": "1.3 J/m²"}}}, "warnings": ["This face's ending names its highest atoms, or an ionic crystal's highest cation, which needn't make up its whole outer plane."], "caution": "Some of these results are doubtful; see the notes after them.", "work_of_adhesion_J_per_m2": 3.16, "work_to_part_J_per_m2": 3.16, "work_to_part_before_sides_relax_J_per_m2": 3.27, "work_to_part_by_PET_MAD_J_per_m2": 2.48, "given_back_as_sides_relax_J_per_m2": {"film": 0.09, "ceramic": 0.02}, "contact_angle_degrees": 49, "metal_surface_energy_J_per_m2": 1.91, "ceramic_surface_energy_mean_of_both_faces_J_per_m2": 3.16, "first_layer_above_highest_ceramic_atom_angstrom": 2.57, "first_layer_to_nearest_ceramic_atom": {"Be–B": {"least_angstrom": 4.37, "mean_angstrom": 4.51, "film_atoms": 9, "film_atoms_near_the_least": 7, "near_means_within_angstrom": 0.35}, "Be–Y": {"least_angstrom": 2.75, "mean_angstrom": 2.87, "film_atoms": 9, "film_atoms_near_the_least": 9, "near_means_within_angstrom": 0.35}}, "in_the_top_angstrom_of_a_cell_of_the_bare_face": "1 Y", "area_angstrom2": 37.6, "film_principal_strains": [-0.0282, -0.0282], "angle_as_laid_between_film_shortest_in_plane_bond_and_face_shortest_repeat_degrees": 0.0, "k_mesh": [5, 5, 1], "crystals": ["YB₂ is indexed in P6/mmm, with a = 3.294 Å, c = 3.857 Å, as DFT relaxed it. It started from the Crystallography Open Database's entry 1510853, which PET-MAD relaxed first."], "structure_relaxed_by_PET_MAD": {"cell_angstrom": [[-3.294, 5.706, 0.0], [-6.589, 0.0, 0.0], [0.0, 0.0, 28.5]], "elements": ["B", "B", "B", "B", "B", "B", "B", "B", "Y", "Y", "Y", "Y", "B", "B", "B", "B", "B", "B", "B", "B", "Y", "Y", "Y", "Y", "B", "B", "B", "B", "B", "B", "B", "B", "Y", "Y", "Y", "Y", "Be", "Be", "Be", "Be", "Be", "Be", "Be", "Be", "Be", "Be", "Be", "Be", "Be", "Be", "Be", "Be", "Be", "Be", "Be", "Be", "Be", "Be", "Be", "Be", "Be", "Be", "Be", "Be", "Be", "Be", "Be", "Be", "Be", "Be", "Be", "Be"], "positions_angstrom": [[-3.297, 1.902, 5.5], [-6.591, 1.902, 5.5], [-4.944, 4.755, 5.5], [-8.238, 4.755, 5.5], [-1.645, 0.951, 5.5], [-4.939, 0.951, 5.5], [-3.292, 3.804, 5.5], [-6.586, 3.804, 5.5], [-6.589, 0.0, 7.255], [-3.294, 0.0, 7.255], [-8.236, 2.853, 7.255], [-4.942, 2.853, 7.255], [-3.294, 1.902, 9.24], [-6.589, 1.902, 9.24], [-4.942, 4.755, 9.24], [-8.236, 4.755, 9.24], [-1.647, 0.951, 9.24], [-4.942, 0.951, 9.24], [-3.294, 3.804, 9.24], [-6.589, 3.804, 9.24], [-0.001, 0.0, 11.153], [-3.295, 0.0, 11.153], [-1.648, 2.853, 11.154], [-4.943, 2.853, 11.153], [-3.298, 1.903, 13.103], [-6.585, 1.9, 13.106], [-4.937, 4.753, 13.109], [-8.24, 4.758, 13.103], [-1.64, 0.95, 13.104], [-4.945, 0.952, 13.105], [-3.295, 3.804, 13.109], [-6.585, 3.797, 13.104], [0.005, 0.005, 15.004], [-3.293, -0.004, 14.947], [-1.648, 2.851, 14.961], [-4.942, 2.846, 14.999], [-8.546, 8.064, 17.701], [-6.35, 8.072, 17.508], [-10.692, 8.059, 17.599], [-7.463, 6.194, 17.578], [-5.221, 6.18, 17.49], [-9.624, 6.194, 17.709], [-9.623, 9.968, 17.488], [-7.439, 9.985, 17.51], [-11.826, 10.001, 17.507], [-9.634, 7.446, 19.44], [-7.428, 7.442, 19.412], [-5.24, 7.439, 19.387], [-8.527, 5.536, 19.413], [-6.333, 5.539, 19.38], [-4.149, 5.537, 19.405], [-10.726, 9.35, 19.386], [-8.534, 9.355, 19.404], [-6.339, 9.348, 19.383], [-8.534, 8.074, 21.215], [-6.338, 8.074, 21.215], [-10.73, 8.074, 21.215], [-7.436, 6.172, 21.215], [-5.239, 6.172, 21.215], [-9.632, 6.172, 21.215], [-9.632, 9.977, 21.215], [-7.436, 9.977, 21.215], [-11.828, 9.977, 21.215], [-9.632, 7.44, 23.0], [-7.436, 7.44, 23.0], [-5.239, 7.44, 23.0], [-8.534, 5.538, 23.0], [-6.338, 5.538, 23.0], [-4.141, 5.538, 23.0], [-10.73, 9.342, 23.0], [-8.534, 9.342, 23.0], [-6.338, 9.342, 23.0]]}, "structure_relaxed_by_DFT": {"cell_angstrom": [[-3.294, 5.706, 0.0], [-6.589, 0.0, 0.0], [0.0, 0.0, 28.5]], "elements": ["B", "B", "B", "B", "B", "B", "B", "B", "Y", "Y", "Y", "Y", "B", "B", "B", "B", "B", "B", "B", "B", "Y", "Y", "Y", "Y", "B", "B", "B", "B", "B", "B", "B", "B", "Y", "Y", "Y", "Y", "Be", "Be", "Be", "Be", "Be", "Be", "Be", "Be", "Be", "Be", "Be", "Be", "Be", "Be", "Be", "Be", "Be", "Be", "Be", "Be", "Be", "Be", "Be", "Be", "Be", "Be", "Be", "Be", "Be", "Be", "Be", "Be", "Be", "Be", "Be", "Be"], "positions_angstrom": [[-3.297, 1.902, 5.5], [-6.591, 1.902, 5.5], [-4.944, 4.755, 5.5], [-8.238, 4.755, 5.5], [-1.645, 0.951, 5.5], [-4.939, 0.951, 5.5], [-3.292, 3.804, 5.5], [-6.586, 3.804, 5.5], [-6.589, 0.0, 7.255], [-3.294, 0.0, 7.255], [-8.236, 2.853, 7.255], [-4.942, 2.853, 7.255], [-3.294, 1.902, 9.24], [-6.589, 1.902, 9.24], [-4.942, 4.755, 9.24], [-8.236, 4.755, 9.24], [-1.647, 0.951, 9.24], [-4.942, 0.951, 9.24], [-3.294, 3.804, 9.24], [-6.589, 3.804, 9.24], [0.0, -0.0, 11.161], [-3.296, -0.0, 11.159], [-1.647, 2.852, 11.159], [-4.942, 2.851, 11.161], [-3.299, 1.904, 13.119], [-6.586, 1.897, 13.113], [-4.937, 4.75, 13.118], [-8.243, 4.754, 13.119], [-1.643, 0.948, 13.12], [-4.949, 0.952, 13.115], [-3.3, 3.805, 13.116], [-6.586, 3.798, 13.12], [0.002, 0.002, 14.959], [-3.3, 0.001, 14.933], [-1.644, 2.849, 14.94], [-4.946, 2.846, 14.957], [-8.543, 8.065, 17.647], [-6.352, 8.066, 17.477], [-10.706, 8.065, 17.571], [-7.456, 6.188, 17.557], [-5.224, 6.182, 17.466], [-9.625, 6.192, 17.652], [-9.629, 9.966, 17.462], [-7.442, 9.986, 17.474], [-11.824, 10.001, 17.48], [-9.635, 7.447, 19.41], [-7.429, 7.441, 19.387], [-5.24, 7.441, 19.362], [-8.528, 5.538, 19.388], [-6.335, 5.541, 19.35], [-4.148, 5.538, 19.375], [-10.727, 9.349, 19.362], [-8.533, 9.355, 19.373], [-6.338, 9.347, 19.356], [-8.533, 8.077, 21.188], [-6.337, 8.077, 21.188], [-10.729, 8.077, 21.188], [-7.435, 6.175, 21.188], [-5.239, 6.175, 21.188], [-9.631, 6.175, 21.188], [-9.631, 9.98, 21.188], [-7.435, 9.98, 21.188], [-11.828, 9.98, 21.188], [-9.631, 7.443, 22.973], [-7.435, 7.443, 22.973], [-5.239, 7.443, 22.973], [-8.533, 5.541, 22.973], [-6.337, 5.541, 22.973], [-4.14, 5.541, 22.973], [-10.729, 9.345, 22.973], [-8.533, 9.345, 22.973], [-6.337, 9.345, 22.973]]}, "notes_on_the_results": {"warnings": ["To fit the cell, the film's area is reduced by over 5%. The metal's surface energy is that strained film's. The comparison with measurements used unstrained ones, so it doesn't test this one.", "The work to part, the contact angle and any cap on the work of adhesion are the strained film's too. A thick film or a drop would shed the strain, and its values would need a less strained cell."]}, "run_times": ["search of a film's placings with PET-MAD (72 atoms): 35 s on 16 vCPUs (AMD EPYC).", "r²SCAN+rVV10 relaxation of a slab, 5 runs (36 to 72 atoms): 48 to 95 s each on 16 vCPUs (AMD EPYC, Intel Xeon).", "r²SCAN+rVV10 relaxation of a metal's crystal and slab, 2 runs (2 atoms): 10 to 16 s each on 16 vCPUs (AMD EPYC)."]}